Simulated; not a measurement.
{"formula": "Mn2HfWO8", "space_group": "Cmmm", "property": "dielectric response", "method": {"name": "r²SCAN+U (U = 1.7 eV on Mn and 3 eV on W) finite displacements for the vibrations and the Born charges, by forces and Berry phases, and HSE06 perturbation theory for the electronic permittivity, at 0 K, in its magnetic order and averaged over that order's domains", "program": "dft", "known_error": "In our tests of this method on magnetic insulators in which HSE06 gave a value, most of them with a U, the electronic permittivity was typically 5% from the measured one (12 crystals, whose mean errors reached 10%), and the static one typically 7% (15, many measured at room temperature, whose mean errors reached 21%)."}, "notes": ["Perturbation theory here doesn't take r²SCAN with spin, so the electronic permittivity is HSE06's, on the same structure.", "The indices and the reflectance, at normal incidence, hold well below the gap and above the vibrations, and the polarisability is by Clausius and Mossotti's relation. A single permittivity is a mean over directions, and the single index and the reflectance follow from the mean electronic permittivity. The principal indices are listed lowest first, and the birefringence is their spread.", "Tensors have x along a and y in the plane of a and b, and a Born tensor is that of the atom at its site's listed position, with a row for each direction of the field. An element's sites are numbered in the structure's order.", "The listed frequencies are harmonic, at Γ and transverse, with each degenerate set given once. Stability away from Γ wasn't calculated.", "The values leave out spin–orbit coupling.", "The remaining notes are on the crystal's structure and ground state.", "In our tests on oxides, the gap in r²SCAN with a U missed measured ones by 0.5 eV on average, and was about as often too wide as too narrow.", "r²SCAN+U can choose the wrong magnetic order, or give one to a crystal that really has none."], "caution": "Some of these results are doubtful; see the notes after them.", "structure": {"cell": {"a": 6.509, "b": 7.029, "c": 6.022}, "sites": [["Mn", "4k", 0, 0, 0.2491], ["Hf", "2b", 0.5, 0, 0], ["W", "2c", 0.5, 0, 0.5], ["O", "4g", 0.1848, 0, 0], ["O", "4h", 0.1973, 0, 0.5], ["O", "8n", 0, 0.3162, 0.2687]], "relaxed_in": "r²SCAN+U (U = 1.7 eV on Mn and 3 eV on W)", "starting_structure": "a calculated one from the Alexandria database"}, "values": {"static_permittivity": 26.8, "electronic_permittivity": 5.12, "ionic_permittivity": 21.6, "refractive_index": 2.26, "principal_refractive_indices": [2.016, 2.306, 2.445], "birefringence": 0.429, "reflectance_below_the_gap": 0.15, "electronic_polarisability_Å3_per_formula_unit": 19.0, "static_permittivity_tensor": [[31.7, 0, 0], [0, 15.2, 0], [0, 0, 33.4]], "electronic_permittivity_tensor": [[5.32, 0, 0], [0, 4.06, 0], [0, 0, 5.98]], "born_charges_e": [{"site": "Mn", "mean": 3.64, "tensor": [[3.11, 0, 0], [0, 3.25, 0], [0, 0, 4.56]]}, {"site": "Hf", "mean": 5.62, "tensor": [[6.34, 0, 0], [0, 2.77, 0], [0, 0, 7.74]]}, {"site": "W", "mean": 7.93, "tensor": [[9.26, 0, 0], [0, 6.06, 0], [0, 0, 8.47]]}, {"site": "O1", "mean": -2.43, "tensor": [[-3.42, 0, 0], [0, -1.03, 0], [0, 0, -2.83]]}, {"site": "O2", "mean": -2.66, "tensor": [[-4.72, 0, 0], [0, -0.99, 0], [0, 0, -2.29]]}, {"site": "O3", "mean": -2.66, "tensor": [[-1.38, 0, 0], [0, -2.82, -0.71], [0, -0.55, -3.78]]}], "infrared_active_frequencies_cm-1": [48, 119, 132, 184, 210, 259, 279, 313, 314, 361, 456, 463, 482, 527, 564, 584, 662], "permittivity_that_each_adds": [0.51, 3.1, 0.56, 1.06, 7.09, 0.75, 1.6, 0.05, 0.75, 4.03, 0.06, 0.05, 0.26, 0.11, 0.58, 1.03, 0.05], "other_optical_frequencies_cm-1": [124, 171, 241, 245, 275, 295, 389, 391, 403, 487, 487, 603, 621, 635, 774, 815], "highest_polar_longitudinal_frequency_cm-1": 796}, "ground_state": {"method": "r²SCAN+U", "program": "dft", "energy_above_hull_meV_per_atom": 52, "magnetic_order": "antiferromagnetic"}, "notes_on_the_results": {"notes": ["Of the 21.6 that the ions add to the mean permittivity, 7.09 comes from the vibration at 210 cm⁻¹ (kinetic energy 81% O and 11% Hf), 4.03 from that at 361 cm⁻¹ (69% O and 20% W) and 3.10 from that at 119 cm⁻¹ (45% Mn, 27% Hf and 19% O). The lowest vibration that adds 0.1 or more is at 48 cm⁻¹ (62% Hf and 33% W), and adds 0.51. The polar vibrations' mean frequency, weighted by what each adds and taken over inverse squares, is 171 cm⁻¹.", "The lowest optical vibration's kinetic energy is 62% Hf and 33% W, and the highest one's 99% O.", "Where the gap without exact exchange is narrow or closed, as it is here, HSE06's electronic permittivity can be far off.", "The structure's symmetry forbids piezoelectricity.", "For comparison, the crystal was relaxed again and calculated wholly in PBEsol, with a U of 3.9 eV on Mn and 6.2 eV on W. Its volume there is 0.2% larger. Its gap on the k-mesh is then 1.32 eV. That gives a mean electronic permittivity of 6.06 and a static one of 25.8, with the lowest vibration at 50 cm⁻¹. That relaxation, and any run in PBEsol with phonons or Berry phases, count in this record's times, but not in its values."]}, "run_times": {"this_property": ["r²SCAN+U finite-difference Γ-point phonons with their ground state (24 atoms, 105 k-points, spin-polarised): 25 min on 16 vCPUs (Intel Xeon).", "r²SCAN+U single point with Berry-phase polarisation, 22 runs (24 atoms, 192 k-points, spin-polarised): 34 s to 2.7 min each on 16 vCPUs, summing to 35 min.", "HSE06 single point (24 atoms, 30 k-points, spin-polarised): 4.0 min on 16 vCPUs (AMD EPYC).", "HSE06 DFPT permittivity and Born charges with their ground state (24 atoms, 30 k-points, further k-points of its own for the field's response, spin-polarised): 9.8 min on 32 vCPUs (AMD EPYC).", "PBEsol+U single point, 4 runs (24 atoms, spin-polarised): from 27 s (24 k-points, light settings) to 59 s (36 k-points) on 4 vCPUs (Intel Xeon), summing to 2.6 min.", "PBEsol+U single point (24 atoms, 144 k-points, spin-polarised): 20 s on 16 vCPUs (AMD EPYC).", "PBEsol+U search for the lowest filling of the orbitals, 2 runs (24 atoms, 12 k-points, spin-polarised, light settings): 9 to 20 s each on 4 vCPUs.", "PBEsol+U relaxation (24 atoms, 36 k-points, spin-polarised, 5 steps): 13 s on 16 vCPUs (AMD EPYC).", "PBEsol+U single point with band energies, 3 runs (24 atoms, 144 k-points, spin-polarised): from 21 s (bands at 30 k-points) to 41 s (bands at 102 k-points) on 16 vCPUs, summing to 86 s.", "PBEsol+U DFPT Γ-point phonons, permittivity and Born charges with their ground state (24 atoms, 90 k-points, further k-points of its own for the field's response, spin-polarised): 5.4 min on 16 vCPUs (AMD EPYC).", "Together these used 24 vCPU-hours."]}}